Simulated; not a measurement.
{"formula": "Ba2CaWO6", "space_group": "I4/m", "property": "surface energy and band edges", "of": {"face": "(1 1 0)", "termination": "half a plane of Ba, with O at 0.18 Å beneath it as cut"}, "method": {"name": "r²SCAN on a slab, with HSE06 for the band edges that are marked so", "program": "dft", "known_error": "In our tests on ten faces, ionisation energies were on average 0.4 eV off in HSE06 and 0.8 in r²SCAN, and up to 1.1 and 1.7 too low (MgO), and seven faces' affinities 0.3 and 0.4 eV off on average, and up to 0.9 and 1.2; the surface energy is untested."}, "notes": ["The cut leaves half of one plane on each side, and a face that ends in a whole plane can have very different values.", "The cut breaks 33.9 Ba–O (2.82 to 3.15 Å) and 5.7 Ca–O (2.29 Å) bonds per nm², for the two new faces together.", "The slab is bare and stoichiometric. A learned potential (PET-OMat) chose its cut and starting positions, from which r²SCAN relaxed it, with its middle held. A reconstruction may have been missed.", "The values leave out spin–orbit coupling.", "The remaining notes are on the crystal's structure and ground state.", "In a wide-gap oxide of Ti, V, Nb, Ta, Mo or W, the gap in r²SCAN is typically 0 to 15% below the measured edge of absorption, by our tests."], "structure": {"cell": {"a": 5.928, "c": 8.44}, "sites": [["Ba", "4d", 0, 0.5, 0.25], ["Ca", "2a", 0, 0, 0], ["W", "2b", 0, 0, 0.5], ["O", "4e", 0, 0, 0.2716], ["O", "8h", 0.2442, 0.2998, 0]], "relaxed_in": "r²SCAN", "starting_structure": "a measured one from the Crystallography Open Database", "slab": {"atoms": 100, "thickness_A": 21.0, "surface_cell": {"a": 8.38, "b": 8.44, "gamma": 90.0}}}, "values": {"surface_energy_J_per_m2": 1.14, "ionisation_energy_eV": 4.25, "electron_affinity_eV": 0.91, "ionisation_energy_hse06_eV": 4.92, "electron_affinity_hse06_eV": 0.57, "gap_at_face_eV": 3.34, "tensile_surface_stress_averaged_over_directions_N_per_m": -0.1, "outer_atoms_move_out_from_slab_middle_A": {"Ba": -0.41}}, "ground_state": {"method": "r²SCAN", "program": "dft", "energy_above_hull_meV_per_atom": 0, "magnetic_order": "none"}, "notes_on_the_results": {"notes": ["Another cut of this face gives 1.04 J/m², as the mean of its two sides."]}, "run_times": {"this_property": ["The learned potential PET-OMat, first guess at the structure, which DFT may not use (10 atoms): 12 s on 4 vCPUs (AMD EPYC).", "The learned potential PET-OMat, screening and relaxations of candidate slabs, 4 runs (at most 128 atoms): from 67 s (1 face) to 11 min (12 faces) on 16 vCPUs (AMD EPYC), summing to 16 min.", "r²SCAN single point, 13 runs (cell with vacuum): from 19 s (50 atoms, 16 k-points) to 54 s (100 atoms, 8 k-points) on 16 vCPUs (AMD EPYC), summing to 6.3 min.", "r²SCAN single point, 9 runs: from 15 s (10 atoms, 96 k-points) to 67 s (30 atoms, 9 k-points, cell with vacuum) on 4 vCPUs (AMD EPYC), summing to 5.0 min.", "r²SCAN relaxation in a fixed cell, 10 runs (cell with vacuum): from 16 s (30 atoms, 9 k-points, 6 steps) to 73 s (100 atoms, 4 k-points, 8 steps) on 16 vCPUs (AMD EPYC), summing to 6.5 min.", "r²SCAN single point with band energies, 5 runs (cell with vacuum): from 37 s (50 atoms, 16 k-points, bands at 20 k-points) to 2.5 min (100 atoms, 8 k-points, bands at 22 k-points) on 16 vCPUs (AMD EPYC), summing to 8.6 min.", "r²SCAN single point with band energies (10 atoms, 4×4×4 k-mesh, bands at 1 k-point): 9 s on 4 vCPUs (AMD EPYC).", "HSE06 single point with band energies (10 atoms, 4×4×4 k-mesh, bands at 1 k-point): 8 s on 16 vCPUs (AMD EPYC).", "HSE06 single point, 5 runs (cell with vacuum): from 2.1 min (30 atoms, 9 k-points) to 92 min (60 atoms, 6 k-points) on 16 vCPUs (AMD EPYC), summing to 2.3 h.", "Together these used 47 vCPU-hours.", "These runs were for 5 cuts of its faces together."]}}